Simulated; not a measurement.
{"material": "amorphous ErTaO₄ on monolayer WS₂", "family": "amorphous insulators on monolayer channels", "design": {"channel": "WS2", "host": "Ta", "guest": "Er", "share": 0.5, "nitrogen": 0}, "what": "one periodic stack of amorphous ErTaO₄ and monolayer WS₂, with two interfaces", "formula": "Er18Ta18W12H8O76S24", "method": "A stack is periodic, with one perfect trigonal prismatic sheet of 12 formula units between the two faces of a film of the insulator. The film was melted and quenched alone by the learned potential PET-MAD, with every mass set to 25 u, and four hydrogens on each face, which extra anions balance (two H₂O in an oxide). Restraints kept it within 21 Å, the anions apart, and each hydrogen on an anion near its face. That potential, with D3's dispersion, laid the sheet on the film and set the stack's height. Then r²SCAN+rVV10 relaxed its atoms for up to about eight steps at Γ, and r²SCAN at one other k-point lined up the sheet and the film's middle by the potentials at their atoms. The insulator's edges are medians over 6 cells of the glass alone, which PET-MAD quenched and r²SCAN relaxed. They are from PBE0 with 1/ε∞ of exact exchange, in one snapshot of PET-MAD's zero-point and 300 K vibrations. The sheet is cut from the 2H crystal, as r²SCAN+rVV10 relaxes that. Its edges are the free sheet's in HSE06, each moved as spin–orbit coupling moves r²SCAN's. The code is our DFT code, but for the crystal, the spin–orbit shifts and the glass's ε∞, which are VASP's.", "check_against_measurements": {"summary": "This method failed its check, against 20 barriers for holes by photoemission on MoS₂ and WS₂ of one or more layers. A change of insulator was 1.31 eV off (root mean square), where 0.5 was allowed and predicting no change gives 1.28. The values were 1.0 eV off, and the worst, one each of TiO₂ and ZnO, 2.5 eV. Three changes of channel on silica were 0.95 eV off, against 0.57. Six conduction edges by internal photoemission were from 0.4 eV too low to 1.4 eV too high. These figures are from before hydrogen was tethered to the anions in the melt. The channel's gap, which the barrier for electrons subtracts, is unchecked, as are the density, the permittivity and the bonds.", "properties": {}}, "known_limit": "Where our DFT code holds a lanthanide's 4f shell in the core, it uses pslibrary's PAW files with an added f projector. That projector was set by agreement with VASP, so a repeat in VASP isn't wholly independent.", "caveats": ["The barriers rest on the dipoles of the film's faces, which the potential and the assumed amount of hydrogen set, and the standard errors leave that out. The potential feels no long-range field, and nothing keeps a film unpolarised. So a stack's barriers are for the film's middle, between faces whose own can differ by 2 eV. An insulator that is grown on a sheet may meet it quite differently, and its screening of the sheet's gap isn't included.", "A stack has a gap if r²SCAN gives it over 0.3 eV at its one k-point. The others are averaged in, and the mean is unsound if they are the majority.", "The learned potential treated Er as Y. DFT has Er with its 4f shell in the core, so the edges leave out any 4f levels.", "By our own rule, a cell is partly crystallised if its cations' strongest Bragg peak is over half a perfect crystal's. Glassy ones have 0.15 to 0.4 of it, and some lie between.", "The hybrid's gaps of these glasses can miss those of real films by about 2 eV either way. Silica's is 9.9 eV against a measured 8.9 (Afanas'ev and Stesmans, 2000).", "The quick quench leaves defects in some films, such as molecules of water, or silicon with under four anions."], "this_stack": {"electron_barrier_ev": 1.676, "hole_barrier_ev": 1.934, "r2scan_gap_at_one_k_point_ev": 2.37}, "mean_of_all_stacks": {"electron_barrier_ev": 1.552, "hole_barrier_ev": 2.058, "percent_with_a_gap": 100.0}, "partly_crystallised": false, "strongest_bragg_peak_of_the_cations": 0.294, "closest_pair_across_without_hydrogen": {"atoms": "S–O", "angstrom": 2.99}, "hydrogens_on_no_anion": 0, "oxygens_with_two_or_more_hydrogens": 0, "quench_ps": 14.7, "structure_from_learned_potential": {"lattice_angstrom": [[10.97, 0.0, 0.0], [-5.485, 9.5, 0.0], [0.0, 0.0, 22.983]], "sites_fractional": [["W", 0.1796, 0.6427, 0.0503], ["S", 0.8475, 0.3089, 0.9829], ["S", 0.8465, 0.3094, 0.118], ["W", 0.3456, 0.9745, 0.0491], ["S", 0.0127, 0.641, 0.982], ["S", 0.0122, 0.6423, 0.118], ["W", 0.1778, 0.1389, 0.0472], ["S", 0.8456, 0.8082, 0.9815], ["S", 0.845, 0.8078, 0.1177], ["W", 0.3468, 0.4766, 0.0485], ["S", 0.0114, 0.1421, 0.9808], ["S", 0.0148, 0.1406, 0.1163], ["W", 0.5123, 0.8087, 0.049], ["S", 0.1785, 0.4754, 0.9821], ["S", 0.181, 0.4748, 0.118], ["W", 0.5136, 0.3084, 0.0489], ["S", 0.1789, 0.9727, 0.9803], ["S", 0.1789, 0.9751, 0.1163], ["W", 0.6789, 0.642, 0.0494], ["S", 0.3468, 0.3089, 0.9804], ["S", 0.3432, 0.3059, 0.1142], ["W", 0.8462, 0.9744, 0.0494], ["S", 0.5132, 0.6429, 0.9807], ["S", 0.5122, 0.6426, 0.1168], ["W", 0.6796, 0.1422, 0.0502], ["S", 0.3452, 0.8075, 0.9813], ["S", 0.3469, 0.8096, 0.1175], ["W", 0.8458, 0.4755, 0.05], ["S", 0.5136, 0.1415, 0.9815], ["S", 0.5118, 0.1422, 0.1175], ["W", 0.012, 0.8082, 0.0494], ["S", 0.6804, 0.4758, 0.9814], ["S", 0.678, 0.4753, 0.1174], ["W", 0.0131, 0.308, 0.0502], ["S", 0.6804, 0.9772, 0.982], ["S", 0.679, 0.9746, 0.1175], ["Er", 0.7576, 0.0064, 0.4299], ["Er", 0.2588, 0.0438, 0.32], ["Ta", 0.7366, 0.7447, 0.3204], ["Ta", 0.8718, 0.1126, 0.2893], ["O", 0.5925, 0.3747, 0.4805], ["Ta", 0.6088, 0.1568, 0.3203], ["O", 0.6032, 0.4399, 0.8237], ["O", 0.7617, 0.6411, 0.7312], ["O", 0.4604, 0.4543, 0.2223], ["Ta", 0.4543, 0.3323, 0.534], ["O", 0.9164, 0.5699, 0.8346], ["O", 0.3539, 0.1392, 0.7636], ["O", 0.4432, 0.1728, 0.5791], ["O", 0.1328, 0.4383, 0.591], ["Ta", 0.3574, 0.6456, 0.3215], ["O", 0.1475, 0.0921, 0.3925], ["O", 0.7115, 0.8475, 0.6408], ["O", 0.7332, 0.2872, 0.6367], ["Ta", 0.0964, 0.9835, 0.4631], ["O", 0.8914, 0.6963, 0.3578], ["O", 0.7577, 0.901, 0.7593], ["O", 0.6861, 0.0376, 0.3368], ["O", 0.2713, 0.7438, 0.4859], ["O", 0.9412, 0.791, 0.4867], ["O", 0.5179, 0.8516, 0.4207], ["O", 0.0496, 0.8342, 0.7414], ["O", 0.1987, 0.3358, 0.7828], ["O", 0.7224, 0.6148, 0.2613], ["O", 0.0216, 0.0094, 0.6007], ["O", 0.7531, 0.3057, 0.3629], ["O", 0.2811, 0.7489, 0.3626], ["O", 0.2598, 0.9806, 0.6543], ["Er", 0.9026, 0.8876, 0.6904], ["O", 0.0752, 0.0764, 0.7375], ["O", 0.3571, 0.5547, 0.3951], ["O", 0.6899, 0.9647, 0.5197], ["O", 0.1688, 0.7154, 0.6088], ["O", 0.7192, 0.2972, 0.8704], ["O", 0.1206, 0.062, 0.8539], ["O", 0.348, 0.4259, 0.5098], ["O", 0.3157, 0.7102, 0.2501], ["O", 0.6506, 0.6753, 0.5009], ["O", 0.2628, 0.2598, 0.6039], ["Ta", 0.0815, 0.7207, 0.6789], ["Er", 0.0938, 0.2616, 0.5326], ["O", 0.1687, 0.8714, 0.4116], ["O", 0.0058, 0.2252, 0.238], ["O", 0.7398, 0.734, 0.8459], ["O", 0.9592, 0.0386, 0.481], ["O", 0.9148, 0.1941, 0.8138], ["O", 0.2388, 0.4549, 0.2984], ["O", 0.5598, 0.9961, 0.6312], ["Er", 0.7451, 0.5985, 0.4404], ["Ta", 0.2136, 0.0652, 0.5932], ["Er", 0.2735, 0.5666, 0.7539], ["O", 0.8599, 0.1016, 0.6918], ["Ta", 0.6575, 0.9531, 0.6926], ["Er", 0.4237, 0.3796, 0.7633], ["Er", 0.2375, 0.3145, 0.2295], ["O", 0.2337, 0.1548, 0.5042], ["O", 0.8963, 0.2153, 0.5791], ["O", 0.3866, 0.5064, 0.7002], ["O", 0.5535, 0.4695, 0.5894], ["O", 0.2236, 0.8849, 0.8332], ["O", 0.177, 0.0914, 0.2408], ["Ta", 0.5544, 0.4388, 0.2857], ["O", 0.8519, 0.9311, 0.2834], ["Ta", 0.9236, 0.3781, 0.4138], ["O", 0.4369, 0.0396, 0.2667], ["O", 0.4451, 0.5891, 0.8145], ["Ta", 0.7666, 0.5985, 0.8086], ["Ta", 0.5984, 0.7742, 0.8079], ["Er", 0.048, 0.6793, 0.5261], ["O", 0.9438, 0.5306, 0.6861], ["Er", 0.6819, 0.1553, 0.5469], ["Er", 0.211, 0.3307, 0.3802], ["O", 0.6108, 0.3075, 0.2721], ["O", 0.7384, 0.163, 0.248], ["O", 0.7974, 0.223, 0.4616], ["O", 0.4698, 0.0152, 0.4955], ["O", 0.7602, 0.817, 0.3967], ["O", 0.1855, 0.9231, 0.5333], ["O", 0.2126, 0.7163, 0.7281], ["O", 0.9587, 0.2032, 0.3594], ["Er", 0.4514, 0.6568, 0.4798], ["Er", 0.3605, 0.5046, 0.6111], ["O", 0.6078, 0.5404, 0.3602], ["Ta", 0.0185, 0.2188, 0.7479], ["O", 0.0247, 0.5151, 0.3471], ["O", 0.0811, 0.371, 0.4479], ["O", 0.5053, 0.7931, 0.7358], ["Er", 0.5066, 0.1518, 0.6823], ["Er", 0.7983, 0.8602, 0.5506], ["O", 0.5527, 0.7218, 0.305], ["O", 0.9071, 0.4864, 0.5728], ["Er", 0.6969, 0.1163, 0.8305], ["O", 0.4279, 0.7023, 0.5703], ["O", 0.5787, 0.8929, 0.8569], ["Ta", 0.0677, 0.7054, 0.354], ["O", 0.9264, 0.7364, 0.631], ["O", 0.053, 0.3788, 0.7018], ["O", 0.3567, 0.2907, 0.316], ["O", 0.4531, 0.0688, 0.3749], ["Er", 0.7381, 0.5026, 0.6475], ["O", 0.9265, 0.5348, 0.4492], ["Ta", 0.9482, 0.3781, 0.6262], ["Ta", 0.3788, 0.8968, 0.4326], ["O", 0.5591, 0.3598, 0.7003], ["Er", 0.3755, 0.8623, 0.5742], ["Ta", 0.1777, 0.001, 0.787], ["O", 0.6205, 0.0828, 0.7424], ["O", 0.1264, 0.8134, 0.2895], ["H", 0.1052, 0.0157, 0.2181], ["H", 0.2646, 0.7602, 0.2462], ["H", 0.4494, 0.0605, 0.2256], ["H", 0.7742, 0.2349, 0.2181], ["H", 0.8779, 0.4752, 0.8521], ["H", 0.1675, 0.784, 0.8354], ["H", 0.081, 0.1229, 0.8534], ["H", 0.6529, 0.3305, 0.8684]]}, "structure_after_r2scan": {"lattice_angstrom": [[10.97, 0.0, 0.0], [-5.485, 9.5, 0.0], [0.0, 0.0, 22.983]], "sites_fractional": [["W", 0.2244, 0.6226, 0.0487], ["S", 0.8911, 0.2891, 0.9795], ["S", 0.8899, 0.2893, 0.116], ["W", 0.3903, 0.9546, 0.0476], ["S", 0.0584, 0.6223, 0.9798], ["S", 0.057, 0.6224, 0.1165], ["W", 0.2244, 0.1214, 0.0468], ["S", 0.8908, 0.789, 0.9798], ["S", 0.8916, 0.7896, 0.1167], ["W", 0.3919, 0.4559, 0.0481], ["S", 0.0568, 0.1227, 0.9794], ["S", 0.0595, 0.1227, 0.1156], ["W", 0.5574, 0.7888, 0.0479], ["S", 0.2245, 0.4559, 0.9803], ["S", 0.2246, 0.4544, 0.1171], ["W", 0.558, 0.2891, 0.0474], ["S", 0.2238, 0.9543, 0.9787], ["S", 0.2243, 0.9556, 0.1159], ["W", 0.7241, 0.6231, 0.0486], ["S", 0.3916, 0.2897, 0.979], ["S", 0.3897, 0.2865, 0.1154], ["W", 0.8911, 0.9557, 0.0481], ["S", 0.5578, 0.6224, 0.9796], ["S", 0.5576, 0.623, 0.1167], ["W", 0.7242, 0.1221, 0.0478], ["S", 0.39, 0.7875, 0.9795], ["S", 0.3916, 0.7898, 0.1165], ["W", 0.8906, 0.456, 0.0478], ["S", 0.5569, 0.1212, 0.9795], ["S", 0.5569, 0.122, 0.1158], ["W", 0.0576, 0.7888, 0.0479], ["S", 0.7246, 0.4579, 0.98], ["S", 0.7237, 0.4553, 0.1165], ["W", 0.0571, 0.2888, 0.0481], ["S", 0.725, 0.9555, 0.9798], ["S", 0.7242, 0.9556, 0.1165], ["Er", 0.738, 0.0073, 0.4307], ["Er", 0.2451, 0.0473, 0.3263], ["Ta", 0.7153, 0.7446, 0.3247], ["Ta", 0.8549, 0.1135, 0.2901], ["O", 0.5762, 0.3851, 0.4831], ["Ta", 0.5923, 0.1597, 0.3248], ["O", 0.6031, 0.4686, 0.8219], ["O", 0.7439, 0.6535, 0.724], ["O", 0.4366, 0.4509, 0.2265], ["Ta", 0.4352, 0.3392, 0.5356], ["O", 0.9093, 0.5836, 0.8282], ["O", 0.3458, 0.17, 0.7558], ["O", 0.4223, 0.1801, 0.5805], ["O", 0.1078, 0.4283, 0.5936], ["Ta", 0.3329, 0.6417, 0.3254], ["O", 0.1316, 0.0951, 0.3964], ["O", 0.7149, 0.8818, 0.6369], ["O", 0.7059, 0.2839, 0.6306], ["Ta", 0.0786, 0.9858, 0.4669], ["O", 0.8733, 0.7022, 0.3615], ["O", 0.7627, 0.9359, 0.7515], ["O", 0.6699, 0.0411, 0.3399], ["O", 0.2465, 0.7446, 0.4903], ["O", 0.9235, 0.7935, 0.4906], ["O", 0.4984, 0.8512, 0.4244], ["O", 0.0275, 0.8299, 0.7375], ["O", 0.1979, 0.3374, 0.7833], ["O", 0.7006, 0.6146, 0.2656], ["O", 0.0017, 0.0042, 0.6019], ["O", 0.7355, 0.312, 0.366], ["O", 0.2626, 0.7518, 0.3661], ["O", 0.2493, 0.9981, 0.6601], ["Er", 0.8864, 0.8814, 0.6856], ["O", 0.0553, 0.0762, 0.7305], ["O", 0.3307, 0.5534, 0.3993], ["O", 0.6676, 0.9629, 0.5183], ["O", 0.1574, 0.7186, 0.6161], ["O", 0.709, 0.3079, 0.8692], ["O", 0.129, 0.058, 0.8473], ["O", 0.3257, 0.4296, 0.5118], ["O", 0.2889, 0.7069, 0.2547], ["O", 0.6339, 0.6776, 0.5043], ["O", 0.2391, 0.263, 0.6059], ["Ta", 0.0543, 0.701, 0.6839], ["Er", 0.075, 0.2638, 0.5324], ["O", 0.1518, 0.8762, 0.415], ["O", 0.9882, 0.2151, 0.236], ["O", 0.7467, 0.7636, 0.8374], ["O", 0.9392, 0.0409, 0.4823], ["O", 0.9139, 0.2144, 0.8109], ["O", 0.2149, 0.449, 0.3021], ["O", 0.5403, 0.0031, 0.6285], ["Er", 0.7287, 0.6051, 0.4437], ["Ta", 0.1976, 0.0704, 0.5964], ["Er", 0.2596, 0.5626, 0.7582], ["O", 0.8555, 0.1622, 0.6862], ["Ta", 0.6542, 0.981, 0.6887], ["Er", 0.4298, 0.4025, 0.7597], ["Er", 0.2189, 0.3079, 0.2359], ["O", 0.2146, 0.1579, 0.5072], ["O", 0.8746, 0.2107, 0.5741], ["O", 0.379, 0.5238, 0.7004], ["O", 0.5301, 0.4726, 0.5926], ["O", 0.2533, 0.9027, 0.8035], ["O", 0.1657, 0.0894, 0.2463], ["Ta", 0.5333, 0.439, 0.2901], ["O", 0.8282, 0.9286, 0.2874], ["Ta", 0.9026, 0.3847, 0.4192], ["O", 0.4181, 0.0422, 0.2721], ["O", 0.4494, 0.618, 0.8112], ["Ta", 0.7664, 0.6217, 0.8019], ["Ta", 0.6025, 0.8028, 0.8025], ["Er", 0.0235, 0.6818, 0.5361], ["O", 0.915, 0.5136, 0.6912], ["Er", 0.6605, 0.1522, 0.5455], ["Er", 0.1875, 0.3296, 0.3832], ["O", 0.5906, 0.3098, 0.276], ["O", 0.7244, 0.1721, 0.2523], ["O", 0.7722, 0.2197, 0.4615], ["O", 0.4486, 0.0128, 0.5002], ["O", 0.7369, 0.8151, 0.4017], ["O", 0.1681, 0.9257, 0.5377], ["O", 0.1879, 0.7064, 0.7372], ["O", 0.9474, 0.2033, 0.3583], ["Er", 0.4377, 0.6592, 0.4824], ["Er", 0.3331, 0.5024, 0.6129], ["O", 0.5889, 0.5395, 0.3652], ["Ta", 0.017, 0.2295, 0.7465], ["O", 0.0066, 0.5199, 0.3536], ["O", 0.0567, 0.3667, 0.4504], ["O", 0.5087, 0.8234, 0.7323], ["Er", 0.4915, 0.1642, 0.6789], ["Er", 0.7833, 0.8692, 0.548], ["O", 0.5286, 0.7178, 0.3098], ["O", 0.8966, 0.4835, 0.5794], ["Er", 0.6978, 0.1415, 0.8237], ["O", 0.4074, 0.6993, 0.5714], ["O", 0.5925, 0.9248, 0.853], ["Ta", 0.0505, 0.7118, 0.3584], ["O", 0.9144, 0.7256, 0.6284], ["O", 0.0675, 0.399, 0.7039], ["O", 0.3355, 0.2901, 0.3208], ["O", 0.4366, 0.0704, 0.38], ["Er", 0.7252, 0.4995, 0.6419], ["O", 0.904, 0.537, 0.4573], ["Ta", 0.9241, 0.3567, 0.6309], ["Ta", 0.3584, 0.8953, 0.4365], ["O", 0.5582, 0.3736, 0.6996], ["Er", 0.3566, 0.8579, 0.5756], ["Ta", 0.1788, 0.0121, 0.775], ["O", 0.612, 0.1064, 0.7387], ["O", 0.1106, 0.8212, 0.2943], ["H", 0.09, 0.0092, 0.2271], ["H", 0.2453, 0.7644, 0.2518], ["H", 0.4275, 0.0655, 0.2313], ["H", 0.7588, 0.2466, 0.2237], ["H", 0.8727, 0.4917, 0.8475], ["H", 0.219, 0.8063, 0.7824], ["H", 0.1251, 0.1447, 0.8474], ["H", 0.6501, 0.3501, 0.8671]]}, "definitions": "The barrier for holes is the channel's valence edge less the insulator's, and that for electrons is the insulator's conduction edge less the channel's. By our own rule, the glass's valence edge passes over one filled level for every 20 anions, which in oxides usually puts it 0.2 to 0.7 eV under the highest, and with nitrogen can put it further. Its conduction edge passes over up to as many empty levels that are spread over fewer than ten atoms.", "run_times": ["r²SCAN and HSE06 on the channel in our DFT code, 2 runs (3 to 12 atoms): 22 to 28 s each on 16 vCPUs (AMD EPYC, Intel Xeon).", "melt, quench and vibrations of the glass with PET-MAD, 6 runs (96 atoms): 819 to 1,031 s each on 4 vCPUs (Intel Xeon).", "r²SCAN relaxation of the glass in our DFT code, 6 runs (96 atoms): 144 to 791 s each on 16 vCPUs (AMD EPYC, Intel Xeon).", "levels of the glass in our DFT code, once with HSE06 and twice with dielectric-dependent PBE0, 6 runs (96 atoms): 209 to 1,172 s each on 16 vCPUs (AMD EPYC, Intel Xeon).", "melt and quench of the film with PET-MAD, 16 runs (120 atoms): 681 to 2,093 s each on 4 vCPUs (AMD EPYC, Intel Xeon).", "relaxation of the sheet on the film with PET-MAD and D3, 16 runs (156 atoms): 253 to 636 s each on 4 vCPUs (AMD EPYC, Intel Xeon).", "r²SCAN+rVV10 relaxation of the stack in our DFT code, 16 runs (156 atoms): 68 to 209 s each on 16 vCPUs (AMD EPYC, Intel Xeon)."]}